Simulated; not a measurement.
{"formula": "Co2Sn13", "space_group": "P-1", "property": "Mössbauer parameters", "of": {"nucleus": "119Sn"}, "method": {"name": "r²SCAN", "program": "dft", "known_error": "In our tests its isomer shifts missed 27 measured ones by 0.12 mm/s on average, and its splittings were typically a quarter off, and too large for tin(II)."}, "notes": ["The parameters are for atoms at rest. Velocities are for the γ ray of 23.87 keV. The splitting has the sign of eQVzz, for the excited level's tabulated quadrupole moment Q of −132 mb (Stone, IAEA, INDC(NDS)-0833, 2021). A site's number counts its element's sites in the structure's order.", "The isomer shift is against CaSnO₃ or SnO₂, from the density at the nucleus by a straight line that is fitted to the measured shifts of 27 sites. How well it ranks similar crystals hasn't been tested.", "Spin–orbit coupling is left out, which can move the gradients at and beside Sn. In our tests it moved some heavy elements' by next to nothing, and Bi's in Bi₂Se₃ by over half.", "Where the asymmetry is near 1, the signs and Vzz's axis say little.", "The remaining notes are on the crystal's structure and ground state.", "r²SCAN puts the magnetic metals Cr, Fe and Co too low in energy beside many of their compounds, so one that has been made can seem unstable, most of all where that element is among its competing phases. r²SCAN puts grey tin, the reference for Sn, about 0.1 eV per atom too far below white tin, the metal (against the real difference in Mehl et al., arXiv:2010.07168). So a metal's formation energy can be about 0.1 eV too high for each Sn atom, as our fit to measured intermetallics also finds, with a wide scatter. That changes its energy above the hull only where elemental Sn is a competing phase."], "values": {"sites": {"Sn1": {"isomer_shift_mm_per_s": 2.5, "quadrupole_splitting_mm_per_s": 3.78, "Vzz_1e21_V_per_m2": -45.4, "asymmetry": 0.16, "Vzz_axis": "towards a neighbouring Co"}, "Sn2": {"isomer_shift_mm_per_s": 2.29, "quadrupole_splitting_mm_per_s": 1.89, "Vzz_1e21_V_per_m2": -20.4, "asymmetry": 0.87, "Vzz_axis": "at 14° to its shortest bond (to Co)"}, "Sn3": {"isomer_shift_mm_per_s": 2.25, "quadrupole_splitting_mm_per_s": 0.85, "Vzz_1e21_V_per_m2": -9.89, "asymmetry": 0.49, "Vzz_axis": "at 24° to its shortest bond (to Co)"}, "Sn4": {"isomer_shift_mm_per_s": 2.51, "quadrupole_splitting_mm_per_s": 1.37, "Vzz_1e21_V_per_m2": -15.7, "asymmetry": 0.56, "Vzz_axis": "towards a neighbouring Co"}, "Sn5": {"isomer_shift_mm_per_s": 2.26, "quadrupole_splitting_mm_per_s": 1.27, "Vzz_1e21_V_per_m2": -15.0, "asymmetry": 0.32, "Vzz_axis": "towards a neighbouring Co"}, "Sn6": {"isomer_shift_mm_per_s": 2.5, "quadrupole_splitting_mm_per_s": -0.86, "Vzz_1e21_V_per_m2": 9.38, "asymmetry": 0.84, "Vzz_axis": "at 84° to its shortest bond (to Sn)"}, "Sn7": {"isomer_shift_mm_per_s": 2.53, "quadrupole_splitting_mm_per_s": 1.56, "Vzz_1e21_V_per_m2": -18.7, "asymmetry": 0.1, "Vzz_axis": "towards a neighbouring Co"}}, "mean_isomer_shift_mm_per_s": 2.4}, "structure": {"cell": {"a": 6.883, "b": 6.913, "c": 8.971, "alpha": 65.85, "beta": 87.51, "gamma": 85}, "sites": [["Co", "2i", 0.1004, 0.9613, 0.2639], ["Sn", "1a", 0, 0, 0], ["Sn", "2i", 0.0368, 0.3585, 0.1706], ["Sn", "2i", 0.2279, 0.2417, 0.6628], ["Sn", "2i", 0.2247, 0.9144, 0.5419], ["Sn", "2i", 0.2295, 0.5802, 0.3318], ["Sn", "2i", 0.4051, 0.5125, 0.8179], ["Sn", "2i", 0.4365, 0.0729, 0.1366]], "relaxed_in": "r²SCAN", "starting_structure": "a calculated one from the Alexandria database"}, "ground_state": {"method": "r²SCAN", "program": "dft", "energy_above_hull_meV_per_atom": 126, "magnetic_order": "none"}, "notes_on_the_results": {"notes": ["By Löwdin's projections, Sn1's valence shell holds 1.59 s and 2.33 p electrons, of which the p orbital along the axis of Vzz holds 1.02 electrons, and the two across it 0.66 each on average; Sn2's valence shell holds 1.49 s and 2.52 p electrons, of which the p orbital along the axis of Vzz holds 0.97 electrons, and the two across it 0.78 each on average; Sn7's valence shell holds 1.60 s and 2.41 p electrons, of which the p orbital along the axis of Vzz holds 0.91 electrons, and the two across it 0.75 each on average. These counts move charge from anions to cations, so they compare only between sites with like neighbours, and to about 0.03 electron. In our tests such counts followed large changes of a gradient, but not always those of about 10%. In a few test crystals an s electron was worth about +3.6 mm/s of shift, and a p electron −0.4."]}, "run_times": {"this_property": ["r²SCAN single point with electric field gradients, 2 runs (15 atoms): 32 s (240 k-points) and 59 s (490 k-points) on 16 vCPUs (AMD EPYC).", "r²SCAN single point (15 atoms, 240 k-points): 44 s on 16 vCPUs (AMD EPYC).", "Together these used 36 vCPU-minutes."]}}